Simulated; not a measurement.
{"material": "amorphous B₄₂Zn₄₀Si₁₈ oxide", "nominal_atomic_percent": {"B": 17.57, "O": 58.16, "Si": 7.53, "Zn": 16.74}, "how_its_cells_were_made": "The learned potential PET-MAD-S 1.6 cooled 6 melts of about 102 atoms (starting temperature 2700 to 3400 K) at 74 to 94 K/ps, with its pressure corrected to DFT's, to 45% of their starting temperature, and then to 300 K in a few ps. VASP, in r²SCAN+rVV10 without spin, then relaxed each glass's atoms and volume at 0 K. Springs kept the hot anions from pairing. So fast a quench leaves more disorder than a real glass has, and the composition may really crystallise or unmix.", "cell": "Number 3 of 6. One cell's values scatter about the glass's.", "atoms_in_the_cell": {"B": 18, "O": 60, "Si": 8, "Zn": 17}, "structure": {"method": "A learned potential's quench, last relaxed in r²SCAN+rVV10 by our DFT code.", "cubic_cell_side_angstrom": 10.968, "positions_angstrom": {"B": [[1.25, 5.46, 9.26], [6.96, 0.19, 3.7], [3.16, 8.2, 3.33], [2.78, 1.82, 3.56], [0.19, 5.71, 0.48], [5.2, 10.34, 10.34], [2.13, 3.26, 8.24], [1.5, 6.56, 4.5], [6.14, 1.77, 6.6], [10.92, 3.71, 1.87], [10.63, 10.42, 5.39], [10.32, 10.16, 9.11], [3.94, 8.29, 6.8], [2.94, 8.1, 0.87], [8.49, 2.37, 6.45], [10.32, 6.29, 6.02], [4.61, 6.77, 1.94], [2.38, 4.2, 4.37]], "O": [[5.58, 3.01, 6.32], [4.26, 7.28, 3.16], [4.87, 5.5, 7.61], [6.4, 3.01, 9.35], [1.58, 0.97, 10.56], [4.76, 2.37, 0.47], [10.76, 0.19, 8.29], [3.88, 9.64, 6.91], [10.75, 5.07, 1.61], [2.49, 3.17, 3.47], [10.3, 3.11, 2.92], [8.31, 3.07, 5.31], [0.18, 9.03, 9.17], [6.89, 10.34, 4.84], [10.02, 6.8, 7.26], [1.95, 4.67, 8.38], [7.06, 1.3, 0.35], [2.89, 1.06, 2.45], [0.73, 2.97, 1.04], [5.68, 0.48, 3.22], [2.84, 7.5, 6.96], [0.11, 7.08, 0.36], [8.96, 4.83, 8.72], [7.42, 4.12, 0.84], [3.87, 7.1, 0.8], [4.45, 10.41, 0.48], [8.02, 0.76, 3.14], [2.23, 8.47, 10.71], [5.69, 5.97, 1.77], [2.88, 4.13, 5.63], [1.05, 2.49, 8.04], [2.04, 7.72, 4.12], [6.11, 3.63, 3.02], [1.77, 5.35, 3.91], [0.11, 0.14, 4.28], [7.32, 6.55, 7.53], [9.35, 10.57, 5.85], [10.2, 2.11, 9.92], [6.28, 5.74, 5.3], [2.93, 1.2, 4.8], [5.27, 0.58, 9.53], [7.98, 5.44, 3.06], [2.65, 8.72, 2.04], [0.65, 9.67, 5.99], [0.74, 4.96, 10.4], [5.19, 7.78, 6.49], [9.15, 10.21, 9.78], [5.84, 9.31, 9.74], [5.22, 0.78, 6.6], [9.65, 2.36, 7.19], [9.48, 5.62, 5.26], [8.44, 8.27, 5.16], [1.2, 6.79, 8.97], [8.74, 7.39, 9.51], [3.6, 9.48, 4.01], [7.35, 9.59, 7.32], [10.28, 0.76, 1.16], [0.67, 6.62, 5.64], [7.44, 1.59, 6.93], [3.39, 2.82, 8.11]], "Si": [[10.6, 1.8, 8.35], [8.03, 9.62, 5.86], [8.75, 6.36, 8.3], [5.87, 1.88, 10.37], [5.94, 6.36, 6.74], [0.3, 1.65, 0.21], [0.85, 7.91, 10.13], [6.8, 4.84, 2.12]], "Zn": [[8.71, 0.56, 0.1], [0.98, 8.16, 7.09], [4.86, 10.35, 5.22], [7.92, 4.21, 10.07], [9.93, 1.11, 3.09], [5.55, 10.22, 7.87], [3.62, 2.27, 6.21], [4.12, 10.47, 2.37], [6.54, 3.89, 4.87], [7.7, 8.91, 9.19], [3.17, 1.31, 0.48], [1.97, 10.37, 4.68], [6.2, 1.99, 2.04], [9.29, 4.23, 4.02], [3.05, 5.61, 6.87], [5.12, 3.76, 8.22], [7.85, 6.68, 4.5]]}}, "density": {"method": "The volume that VASP's r²SCAN+rVV10 gave after the learned potential's quench.", "known_error": "It was 4% from the measured density (root mean square) in 45 oxide glasses and dense films.", "g_per_cm3": 3.13}, "thermal_conductivity": {"method": "Calculated by the harmonic theory of Allen and Feldman, in r²SCAN+rVV10 without spin, by our plane-wave PAW DFT code. That relaxed the cell's atoms again at its volume, to 0.003 eV/Å, and found its force constants by perturbation theory, at 500 eV and Γ. They were interpolated to 4×4×4 wavevectors, with the long-ranged forces of the Born charges. A mode's diffusivity sums its couplings to the others by the heat flux, and we gave that sum's delta function a Gaussian's standard deviation of 1.4 meV, which is four spacings of the lower half of the modes. The modes have Bose–Einstein statistics, and the structure is frozen at every temperature. Anharmonicity, the long free paths of sound waves, any electrons' heat and a film's interfaces are left out.", "known_error": "It usually reads low, and it failed its check on films. For about 55 bulk oxide glasses at room temperature, it gave a median 0.8 of the measured value, and 0.65 to 1.1 for eight in ten. About a quarter of those were measured as diffusivities, which we multiplied by our own heat capacities. For 19 oxide and nitride films the median was 0.8 too, but that range was 0.5 to 1.6, and it predicted the changes between one laboratory's films no better than assuming none. In–Zn and In–Ga–Zn oxides read 0.45 to 0.75, and no oxide of Hf or Zr could be checked. Other temperatures are nearly unchecked, and the cold values can be much lower still, as Si₃N₄'s was at 100 K.", "at_300_k_w_per_m_k": 0.58, "along_x_y_and_z_at_300_k_w_per_m_k": [0.588, 0.61, 0.542], "by_temperature_w_per_m_k": {"100 K": 0.358, "150 K": 0.45, "200 K": 0.509, "250 K": 0.549, "300 K": 0.58, "400 K": 0.623, "500 K": 0.653, "600 K": 0.673}}, "dielectric_response": {"method": "Perturbation theory in r²SCAN+rVV10 by our DFT code, on a shifted 2×2×2 mesh, with the ions' part from the harmonic modes at Γ. One soft mode can dominate that part in a cell.", "known_error": "These weren't themselves checked against measurements. In 356 oxide cells both constants were a median 2% above those of a method in VASP, whose static constant erred by about 25% against measured oxides. That one was 1.6 to 1.8 times too high for five of nine films with much La or Zr, and only 0.4 to 0.6 of the four highest measured constants, those of Nb₂O₅, SrTa₂O₆, LaLuO₃ and a bismuth borate.", "electronic_dielectric_constant": 2.57, "static_dielectric_constant": 6.99, "mean_born_charges_e": {"B": 2.21, "O": -1.67, "Si": 3.18, "Zn": 2.05}}, "run_times": ["r²SCAN+rVV10 relaxation, perturbation theory with a field and Allen–Feldman sums in our DFT code (103 atoms): 459 s on 16 vCPUs (AMD EPYC)."]}